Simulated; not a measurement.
{"subject": "Segregation of Mg in place of Al to the coincidence interface of Al-terminated θ-CuAl2(001) with TiN(001)", "series": ["Guests in place of Al at the coincidence interface of Al-terminated θ-CuAl2(001) with TiN(001), in which the guest changes", "Mg in place of Al at the interfaces of CuAl2 (θ phase), in which the other material or the faces that meet changes"], "method": "Plane-wave PAW r²SCAN, at a cutoff of 510 eV, with no spin–orbit coupling, zero-point energy or entropy. The periodic cell has 136 sites and one guest for every 0.72 nm² of the interface, 8.5 Å from its images. Its size is fixed, and its second interface, whose atoms are held, is 15.1 Å away across the CuAl2. The learned potential PET-MAD proposed forms at the interface from 10 starts. r²SCAN relaxed 1 of those forms, mostly the likeliest to be lowest. The perfect crystal, in a cell of 96 sites, was searched likewise. Throughout, the perfect crystal included, the guest replaces one Al atom. It may prefer another sort of site, which isn't compared here. A guest beside a vacancy wasn't tried, and a large one may lie lower there. Nor was it tried on the sites of the TiN or inside that, where it may lie lower. Relaxations ran to 0.015 eV/Å, looser than the program's default, on 5 k-points with a Gaussian smearing of 0.25 eV. Each energy is a single point on 35 k-points, at a smearing of 0.15 eV, with a search for lower electronic states, extrapolated to no smearing. In those the program solves a few k-points and interpolates to the rest, which isn't its default, and the search's trials take a coarser mesh. The other cells' meshes are about as dense. The other methods are such single points on r²SCAN's lowest structures, scaled to their own volume of CuAl2: PBEsol (480 eV, lengths × 1.0011) and RPBE (480 eV, lengths × 1.0199). Neighbours are an element's atoms up to 1.25 times as far as its nearest. A Bader charge is left out where the program warned that the basins are ill-defined. A segregation energy is a form's energy less that of the guest's lowest form in the perfect crystal, so a negative one means that the interface binds it. Whether the guest would dissolve or precipitate isn't tested.", "known_errors": "In our tests on 6 cases at interfaces, twice the area moved the lowest segregation energy by 0.04 eV on average (8% of the mean size, and at most 0.11 eV), and the change in the work of separation by 0.07 eV on average (8% of the mean size, and at most 0.18 eV). Harder searches on other potentials found a form over 0.05 eV lower, in the bulk or at the interface, in none of 20 random cases, and on the faces in 4 of 20. None of those tests had a compound wire or SiO2. ", "lab_check": "Too few measurements could be compared to pass or fail our segregation energies at interfaces. Against the only one, a loosely measured enthalpy at Al's interface with Al₂O₃, r²SCAN bound the guest too weakly, by 57% of the measured size.", "clean_interface": {"method": "r²SCAN", "surface_cells_of_wire_and_partner": [1, 4], "angle_between_their_shortest_lattice_vectors_deg": 0.0, "wire_strain_percent": 0, "partner_principal_strains_percent": [0.3, 0.3], "wire_thickness_A": 15.1, "partner_thickness_A": 8.5, "wire_atoms_in_a_full_layer": 12, "wire_atoms_added_at_the_interface": 0, "wires_outer_layers": [{"atoms": 8, "spacing_from_the_partners_first_layer_A": 2.02}, {"atoms": 4, "spacing_from_the_partners_first_layer_A": 3.23}], "pairs_across_the_interface": {"Al-N": {"shortest_A": 1.96, "within_2.3_A": {"pairs_per_nm2": 11.1, "mean_A": 1.96}}, "Al-Ti": {"shortest_A": 2.92, "within_3.37_A": {"pairs_per_nm2": 44.4, "mean_A": 2.97}}, "Cu-N": {"shortest_A": 3.82}, "Cu-Ti": {"shortest_A": 3.28, "within_3.5_A": {"pairs_per_nm2": 5.6, "mean_A": 3.28}}}, "work_of_separation_J_m2": 1.68, "work_of_adhesion_against_a_perfect_face_J_m2": 1.68, "work_of_parting_one_layer_within_the_wire_J_m2": 2.53, "found_by": "learned potentials' searches over translations and the number of the wire's formula units, with the lowest forms relaxed in r²SCAN. The orientation and termination were chosen, and the interface was kept sharp."}, "in_the_perfect_crystal": [{"form": "in place of Al", "r²SCAN": {"site_without_the_guest": {"neighbours": "4 Cu at a mean 2.56 Å and 11 Al at a mean 3.04 Å", "Voronoi_volume_A3": 15.6}, "guest_to_neighbours_A": {"Cu": [2.63, 2.63, 2.63, 2.63], "Al": [2.85, 2.92, 2.92, 3.04, 3.04, 3.04, 3.04, 3.17, 3.17, 3.25, 3.25]}, "guest_Voronoi_volume_A3": 16.4, "largest_move_of_the_host_A": 0.23, "guest_Bader_charge_e": 1.58}}], "at_the_interface": [{"form": "in place of Al, 1.0 Å from the plane", "such_places_per_nm2": 11.11, "r²SCAN": {"site_without_the_guest": {"neighbours": "1 N at a mean 1.96 Å and 2 Cu at a mean 2.44 Å", "Voronoi_volume_A3": 15.6}, "guest_to_neighbours_A": {"N": [2.12], "Cu": [2.51, 2.51], "Al": [2.79, 2.98, 2.98, 3.1, 3.1, 3.39, 3.39]}, "guest_Voronoi_volume_A3": 16.5, "largest_move_of_the_host_A": 0.13, "guest_Bader_charge_e": 1.57, "segregation_energy_eV": -0.06}}], "lowest_form": {"segregation_energy_eV": {"r²SCAN": -0.06, "PBEsol": -0.08, "RPBE": -0.08}, "agreement": "The methods agree on the sign. In r²SCAN, PBEsol and RPBE the interface binds the guest. They span 0.02 eV, or 25% of the largest."}, "cohesion": {"method": "The cell is parted between its two materials by 13 Å of vacuum, with a dipole correction, and relaxed. The change in the work of separation is the guest's energy on the faces less that in its lowest form at the interface (Rice and Wang's measure), so a positive one strengthens it and a negative one embrittles it. This is ideal brittle parting, with no plasticity, and it matters only as far as the guest gathers there. r²SCAN relaxed 5 of the potential's forms on the faces. The two materials stay joined at the cell's second interface.", "lab_check": "This sort missed its lab check, of the sign of a guest's effect on adhesion. With the guest in the lowest form that counted on either face, r²SCAN (in some cases r²SCAN+rVV10) had the right sign in 12 of 13 cases where it lowers a measured adhesion, and in 6 of 11 where it raises one (3 of 11 before we found values on oxides' faces unsound, and stopped counting them). With the guest kept on the wire's face those were 9 of 13 and 9 of 11. Most of the measurements are loose, and a bare face can be far more reactive than a real one.", "with_the_guest_on_the_face_of_the_wire": {"form": "in place of Al, 0.4 Å beyond the outermost plane of the face of CuAl2", "r²SCAN": {"site_without_the_guest": {"neighbours": "2 Cu at a mean 2.46 Å and 8 Al at a mean 3.01 Å"}, "guest_off_that_site_A": 0.41, "guest_to_neighbours_A": {"Cu": [2.63, 2.63], "Al": [2.79, 2.94, 3.12, 3.13, 3.26, 3.27, 3.29, 3.31]}, "largest_move_of_the_host_A": 0.16, "change_in_work_function_eV": -0.11, "segregation_energy_eV": -0.38}, "change_in_work_of_separation_eV_per_guest": {"r²SCAN": -0.32, "PBEsol": -0.34, "RPBE": -0.24}, "at_this_coverage": {"r²SCAN": {"J_m2": -0.07, "percent_of_the_clean_work": -4.2}}, "agreement": "The methods agree on the sign. In r²SCAN, PBEsol and RPBE it lowers the work of separation of the interface. They span 0.10 eV, or 29% of the largest."}, "with_the_guest_on_the_face_of_the_other_material": {"form": "2.2 Å beyond the outermost plane of the face of TiN, with one Al site left empty on the other face", "r²SCAN": {"site_without_the_guest": {"neighbours": "2 Cu at a mean 2.46 Å and 8 Al at a mean 3.01 Å"}, "guest_to_neighbours_A": {"N": [2.17]}, "largest_move_of_the_host_A": 0.29, "guest_Bader_charge_e": 0.4, "change_in_work_function_eV": 0.89, "segregation_energy_eV": 1.76}, "change_in_work_of_separation_eV_per_guest": {"r²SCAN": 1.82, "PBEsol": 1.77, "RPBE": 1.73}, "at_this_coverage": {"r²SCAN": {"J_m2": 0.4, "percent_of_the_clean_work": 24.1}}, "agreement": "The methods agree on the sign. In r²SCAN, PBEsol and RPBE it raises the work of this parting, which isn't the easiest. They span 0.09 eV, or 5% of the largest."}}, "structure": {"about": "The lowest form at the interface, relaxed in r²SCAN, in Å, from the guest outwards. The interface is normal to z.", "cell": [[6.001, 6.001, 0.0], [-6.001, 6.001, 0.0], [0.0, 0.0, 23.593]], "atoms": "Mg 0.00 0.00 0.00; N 0.13 -0.13 2.11; Cu 1.72 1.40 -1.17; Cu -1.40 -1.72 -1.17; Al 0.75 -0.74 -2.58; Ti -1.36 1.36 2.21; Al 0.25 2.97 0.10; Al -2.97 -0.25 0.10; Ti -1.34 -1.61 2.20; Ti 1.61 1.34 2.20; Al 3.09 -0.18 0.11; Al 0.18 -3.09 0.11; Ti 1.63 -1.62 2.19; Al -2.27 0.39 -2.49; Al -0.38 2.27 -2.49; N -2.87 -0.13 2.08; N 0.14 2.87 2.08; N 0.14 -3.13 2.08; N 3.14 -0.13 2.08; Al -2.81 2.81 0.12; Cu -1.34 -1.66 -3.64; Cu 1.67 1.35 -3.64; Ti 0.14 -0.13 4.24; Al -2.83 -3.17 0.13; Al 2.64 -2.63 -2.50; Al -0.39 -3.72 -2.53; Al 3.72 0.39 -2.53; N -2.86 2.87 2.08; N -1.36 1.37 4.24; Cu -1.36 4.36 -1.10; Cu -4.36 1.36 -1.10; N -2.86 -3.14 2.09; N -1.36 -1.63 4.24; N 1.64 1.37 4.24; N 1.64 -1.63 4.23; Al -0.38 0.39 -4.86; Al -3.40 -2.59 -2.54; Ti -4.36 1.37 2.19; Ti -1.36 4.37 2.19; Ti -2.87 -0.14 4.22; Ti 0.14 2.87 4.21; Ti -4.36 -1.64 2.19; Ti 0.14 -3.13 4.21; Ti 3.14 -0.13 4.21; Ti -1.37 -4.63 2.19; Al 0.71 -2.61 -4.85; Al 2.62 -0.70 -4.85; Cu -4.33 1.34 -3.61; Cu -1.33 4.33 -3.61; Al -2.29 2.30 -4.84; Ti -2.86 2.87 4.22; Al -5.29 -0.70 -2.49; Al -5.94 -0.06 0.11; Al -3.38 -0.69 -4.84; Al 0.70 3.39 -4.84; Ti -2.86 -3.13 4.22; N -5.86 -0.13 2.08; N -4.36 1.37 4.24; N -1.36 4.37 4.24; N -4.36 -1.63 4.24; N 0.15 -0.13 6.39; Cu -1.34 -1.65 -6.05; Cu 1.66 1.35 -6.05; N -1.36 -4.63 4.24; Al -2.29 -3.70 -4.86; Ti -1.35 1.37 6.34; Ti -1.35 -1.63 6.35; Ti 1.65 1.37 6.35; Ti 1.65 -1.63 6.34; N -2.85 -0.13 6.38; N 0.14 2.87 6.38; N 0.14 -3.13 6.38; N 3.15 -0.13 6.38; Ti -5.86 -0.13 4.21; Al 0.70 -0.68 -7.26; Al -0.37 -5.62 -4.83; Cu -4.34 1.35 -6.03; N -2.86 2.87 6.38; Cu -1.34 4.35 -6.03; Al -2.30 0.39 -7.25; Al -0.38 2.32 -7.26; N -2.86 -3.13 6.38; Ti -4.36 1.37 6.35; Ti -1.35 4.37 6.35; Ti -4.35 -1.63 6.34; Ti -1.35 -4.63 6.34; Al 2.62 -2.61 -7.24; Al -0.38 -3.68 -7.26; Al 3.70 0.39 -7.25; Al -3.38 -2.61 -7.26; Ti 0.16 -0.14 8.45; N -1.35 1.37 8.42; N -5.85 -0.13 6.38; N -1.35 -1.63 8.44; N 1.65 1.37 8.44; Cu -1.34 -1.64 -8.45; Cu 1.66 1.36 -8.45; N 1.65 -1.63 8.42; Ti -2.84 -0.12 8.45; Ti 0.14 2.86 8.45; Al -5.30 -0.68 -7.25; Ti 0.14 -3.14 8.45; Ti 3.16 -0.12 8.45; Ti -2.86 2.88 8.45; Ti -2.86 -3.12 8.45; Cu -4.34 1.36 -8.44; Cu -1.34 4.36 -8.44; N -4.35 1.37 8.44; N -1.35 4.37 8.44; N -4.35 -1.63 8.42; Al -0.39 0.40 -9.65; N -1.35 -4.63 8.42; Al 0.70 -2.60 -9.65; Al 2.61 -0.68 -9.65; Al -2.30 2.32 -9.65; Al -3.39 -0.68 -9.65; Al 0.70 3.40 -9.65; Ti -5.84 -0.14 8.45; Cu -1.35 -1.63 10.35; Cu 1.65 1.37 10.35; Al -2.30 -3.68 -9.65; Cu -1.35 -1.63 -10.84; Cu 1.65 1.37 -10.84; Al -0.39 -5.60 -9.64; Cu -4.35 1.37 10.35; Cu -1.35 4.37 10.35; Al 0.65 -0.64 11.55; Cu -4.35 1.37 -10.83; Cu -1.35 4.37 -10.83; Al -2.35 0.37 11.55; Al -0.36 2.36 11.55; Al -0.36 -3.64 11.55; Al 3.66 0.37 11.55; Al 2.65 -2.63 11.55; Al -3.36 -2.63 11.55; Al -5.35 -0.64 11.55"}, "run_times": ["relaxations with the learned potential PET-MAD, which propose the guest's sites, 3 runs (96 to 136 atoms): 53 to 88 s each on 16 vCPUs (AMD EPYC, Intel Xeon).", "r²SCAN relaxation, 12 runs (96 to 136 atoms): 94 to 962 s each on 8 vCPUs (AMD EPYC, AMD EPYC 9755, Intel Xeon, Intel Xeon 6975P-C).", "r²SCAN single point, with a search for lower electronic states, in the DFT code, 2 runs (96 atoms): 359 to 433 s each on 8 vCPUs (AMD EPYC).", "PBEsol stresses of the perfect crystal, for its lattice, in the DFT code (6 atoms): 51 s on 16 vCPUs (AMD EPYC).", "PBEsol single point, with a search for lower electronic states, in the DFT code, 2 runs (96 atoms): 186 to 552 s each on 8 vCPUs (Intel Xeon).", "RPBE stresses of the perfect crystal, for its lattice, in the DFT code (6 atoms): 49 s on 16 vCPUs (AMD EPYC).", "RPBE single point, with a search for lower electronic states, in the DFT code, 2 runs (96 atoms): 235 to 614 s each on 8 vCPUs (AMD EPYC, Intel Xeon).", "r²SCAN single point, with a search for lower electronic states, in the DFT code, 2 runs (136 atoms): 794 to 1,298 s each on 16 vCPUs (AMD EPYC, Intel Xeon).", "PBEsol single point, with a search for lower electronic states, in the DFT code, 3 runs (136 atoms): 23 to 38 s each on one H100.", "PBEsol single point, with a search for lower electronic states, in the DFT code (136 atoms): 371 s on 16 vCPUs (AMD EPYC).", "RPBE single point, with a search for lower electronic states, in the DFT code, 3 runs (136 atoms): 23 to 28 s each on one H100.", "RPBE single point, with a search for lower electronic states, in the DFT code (136 atoms): 401 s on 16 vCPUs (AMD EPYC).", "r²SCAN single point, with a search for lower electronic states, in the DFT code (136 atoms): 48 s on one H200.", "r²SCAN single point, with a search for lower electronic states, in the DFT code, 2 runs (136 atoms): 53 to 73 s each on one H100.", "PBEsol single point, with a search for lower electronic states, in the DFT code (136 atoms): 27 s on one H200.", "RPBE single point, with a search for lower electronic states, in the DFT code (136 atoms): 24 s on one H200."]}